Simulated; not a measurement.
{"formula": "NaCuF3", "space_group": "P2_1/c", "property": "refractive index and optical absorption", "method": {"name": "r²SCAN by independent particles, moved to HSE06's gap, without excitons, local fields, phonons or spin–orbit coupling", "program": "dft", "known_error": "We have no test on magnets, and in our tests on 54 other crystals with direct gaps over 1.2 eV, it missed the refractive index measured below the gap by 3% on average."}, "notes": ["The onsets share the error of HSE06's gap. In our tests on 44 magnetic insulators of 3d metals, HSE06 missed the measured gap, mostly an edge of absorption, by 0.7 eV on average, and was usually too wide.", "Coordinates of k are in the reciprocal axes of the conventional cell.", "The remaining notes are on the crystal's structure and ground state.", "r²SCAN can choose the wrong magnetic order, or give one to a crystal that really has none."], "caution": "Some of these results are doubtful; see the notes after them.", "values": {"refractive_index_at_long_wavelengths": 1.53, "electronic_permittivity": 2.33, "refractive_index_at_589_nm": 1.55, "refractive_index_at_589_nm_by_polarisation": {"at 21° from a": 1.53, "along b": 1.54, "at 11° from c": 1.58}, "birefringence_at_long_wavelengths": 0.043, "birefringence_at_589_nm": 0.051, "abbe_number": 27, "onset_of_direct_absorption_at_1_per_μm_eV": 4.25, "onset_above_band_gap_eV": 0.14, "onset_of_direct_absorption_at_10_per_μm_eV": 4.68, "direct_absorption_at_589_nm_per_μm": 0, "efficiency_of_an_ideal_solar_cell_0.5_μm_thick_by_direct_absorption_percent": 0.0}, "structure": {"cell": {"a": 5.319, "b": 5.525, "c": 9.337, "beta": 121.98}, "sites": [["Na", "4e", 0.2164, 0.0626, 0.7388], ["Cu", "2a", 0, 0, 0], ["Cu", "2d", 0.5, 0, 0.5], ["F", "4e", 0.1378, 0.2098, 0.4502], ["F", "4e", 0.2183, 0.6898, 0.4321], ["F", "4e", 0.3873, 0.0421, 0.2755]], "relaxed_in": "r²SCAN", "starting_structure": "a calculated one from the Materials Project"}, "ground_state": {"method": "r²SCAN", "program": "dft", "energy_above_hull_meV_per_atom": 0, "magnetic_order": "antiferromagnetic"}, "notes_on_the_results": {"notes": ["Every transition is moved up by 3.13 eV, which makes the least direct gap 4.12 eV, as in HSE06. That is also its band gap.", "The transition across r²SCAN's least direct gap, at the zone-boundary point k = (0, 0, 0.5), is forbidden or nearly so: its Kane energy 2|p|²/m is under 0.01 eV. No transition at that point up to 3.0 eV higher has a mean Kane energy of 1 eV.", "Some polarisation reaches 1 per μm at 4.21 eV, and at 4.62 eV all of them do, a spread of 0.41 eV. The first polarisation lies along b and the last at 9° from c, 90° apart.", "Up to 11 eV, the mean ε₂, smoothed, has 5 peaks, of which the lowest in energy and the most prominent are 2.9 at 4.8 eV, 2.6 at 5.4 eV, 0.97 at 8.0 eV and 1.1 at 9.7 eV.", "The shift exceeds the gap that it corrects, so the strength of the absorption near the edge is uncertain. Where that absorption is strong, the index is uncertain too, even at long wavelengths. In a magnet one shift for all transitions is crude, and those within an ion's own shell, which colour many such crystals, are missing.", "The remaining notes are on the crystal's structure and ground state.", "Without a U, the gap in r²SCAN of a compound with moments on an open d shell can be several times too narrow."]}, "run_times": {"this_property": ["HSE06 single point with band energies (20 atoms, 36 k-points, bands at 6 k-points, spin-polarised): 1.8 min on 16 vCPUs (AMD EPYC).", "r²SCAN single point with independent-particle optics, 2 runs (20 atoms, 168 k-points, spin-polarised): 68 s (1 k-point for the optics, 26 empty bands) and 19 min (54 empty bands) on 16 vCPUs (AMD EPYC).", "Together these used 5.8 vCPU-hours."]}}